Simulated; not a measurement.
{"material": "amorphous SiO₂/largely crystalline HfO₂ with an oxide layer of 50% La and 50% Pr", "family": "dipole layers between amorphous silica and largely crystalline hafnia", "design": {"dopant": "Pr", "codopant": "La", "share": 50}, "added_cations_1e14_per_cm2": {"La": 3.63, "Pr": 3.63}, "method": "Learned potentials made this structure. NEP89 quenched the two films, and PET-MAD relaxed them, and then, with every mass set to 25 u, melted the middle of the stack at 5000 K, held it at 3200 K for 4.5 ps, cooled it to 1400 K in 9 ps and then to 100 K, and relaxed it. r²SCAN in our DFT code at 500 eV (PAW, Γ point, dipole correction) then relaxed it for up to 12 steps, towards 0.12 eV/Å. Atoms tagged 0 stayed where the potentials put them, and those tagged 2 moved as one body. The undoped stacks' and crystalline oxides' values were calculated beforehand in our DFT code, with the same PAW files. A threshold shift is the vacuum step of a blank, which is the same stack with a layer of HfO₂, less this stack's. The learned potential is poor for open 4f shells, so it melted La in place of Pr, and only the DFT relaxation tells the two apart. There Pr is trivalent, with its 4f electrons held in the core, so their levels are left out of the gap.", "check_against_measurements": "This method missed its check: for six elements, differences between mean shifts were 0.32 V off, where 0.25 was allowed and predicting no change gives 0.44. That supports a large change's direction, and not its size. The other quantities are unchecked. No measured shift was compared for Pr.", "limits": "There is no silicon channel, gate metal or fixed charge, and the layer was put at the interface by hand. The potentials have no explicit long-range electrostatics. PET-MAD's energies favour large dipoles more than r²SCAN's do, so it probably exaggerates differences between layers. The slab's free faces can set its gap. The melt's height is fixed by an assumed volume for each oxide, which the added thickness mostly repeats.", "note": "This is one small glass. Its step scatters from glass to glass by 0.6 to 1.2 V, depending on the layer, so only the mean of many is a prediction. A state's shares are as our DFT code divides it among the atoms, and another division would give other shares.", "caution": "Some of these results are doubtful; see the notes after them.", "zero_of_the_shifts": "The blank only adds HfO₂ to HfO₂, which should shift nothing, yet its vacuum step lies 0.26 ± 0.05 V from that of the stack with no layer, for an unknown cause. So the zero of these shifts is unsure by about that much, and those from the blank were mostly more negative than the measured ones.", "threshold_shift_of_all_cells_V": {"mean": -0.665, "standard_error": 0.074, "cells": 126, "mean_from_the_stack_with_no_layer": -0.4}, "r2SCAN": {"vacuum_step_hafnia_less_silica_eV": -1.487, "slab_gap_eV": 4.189, "highest_filled_state_shares": {"O": 0.94, "Si": 0.01, "Hf": 0.02, "La": 0.03, "Pr": 0.01}, "lowest_empty_state_shares": {"O": 0.4, "Si": 0.0, "Hf": 0.59, "La": 0.01, "Pr": 0.0}, "threshold_shift_V": -0.898, "largest_force_left_eV_per_angstrom": 0.061, "dopants": {"La": {"effective_coordination_number": 5.88, "oxygen_bond_angstrom": 2.455, "share_of_its_oxygens_on_Si": 0.48, "share_of_its_oxygens_on_Hf": 0.61}, "Pr": {"effective_coordination_number": 5.72, "oxygen_bond_angstrom": 2.471, "share_of_its_oxygens_on_Si": 0.48, "share_of_its_oxygens_on_Hf": 0.52}}, "Si_O_Si_bridges": 39, "oxygens_on_one_Si": 18, "O_O_bonds": 0}, "structure_from_the_learned_potentials": {"cell_angstrom": [10.5, 10.5, 30.0], "elements": "O Si Si Si O O O Si O O O Si Si O Si O Si Si Si O Si O O Si O O O Si Si O O O O O Si O O Si O O Si O O O O Si O O Si O O O O Si O Si O O O Si Si O O Si O O O O O O O O Hf O O Hf O O O O Hf O O Hf Hf O Hf O O O Hf O Hf O O O O O Hf O Hf O O O Hf O O Hf O O Hf Hf O O Hf O O O O Hf Hf O O O O Hf O Hf O O Hf O O O Hf O O O Hf O Hf O O Hf La O O Pr La Pr O O La Pr O Pr O O La O O O O O", "tags": "11100011111001000110111001011001110001011000001100101011000001110010000121212211121221122211111221212111221211112122221122111122221211222222112111111111111111111111", "positions_angstrom": [[4.923, 10.235, 18.897], [6.611, 3.766, 12.934], [6.638, 7.063, 9.433], [1.159, 3.825, 6.277], [6.919, 7.622, 6.292], [6.469, 1.469, 6.514], [2.856, 2.688, 12.648], [8.191, 1.419, 13.052], [10.447, 0.357, 19.199], [5.838, 8.255, 15.034], [4.12, 9.265, 11.542], [8.874, 3.632, 6.602], [10.361, 4.846, 8.777], [1.808, 10.219, 10.781], [3.841, 4.795, 6.08], [1.033, 4.197, 7.863], [7.846, 0.888, 7.191], [8.247, 0.443, 10.346], [3.449, 10.271, 10.482], [4.77, 3.497, 5.681], [8.705, 5.37, 11.128], [6.872, 6.337, 16.39], [7.279, 2.577, 13.86], [8.081, 8.376, 7.176], [1.217, 0.791, 8.513], [9.911, 4.52, 10.329], [1.856, 8.238, 7.694], [6.972, 7.985, 16.169], [0.581, 10.432, 9.706], [8.982, 2.022, 6.895], [10.392, 9.069, 9.146], [7.77, 4.374, 12.008], [5.676, 7.506, 10.645], [9.309, 6.509, 12.105], [2.26, 1.358, 7.411], [3.602, 4.779, 7.68], [3.718, 9.927, 8.904], [1.019, 3.354, 17.051], [2.317, 4.683, 5.488], [7.778, 1.55, 11.47], [3.958, 2.701, 11.479], [7.567, 8.204, 8.735], [1.594, 2.268, 6.262], [10.159, 4.002, 5.65], [4.715, 6.122, 5.759], [6.066, 3.047, 6.564], [2.934, 6.927, 11.517], [4.033, 1.228, 10.785], [0.318, 7.854, 8.17], [0.245, 6.421, 8.943], [9.877, 0.707, 10.405], [8.157, 9.908, 6.635], [9.702, 1.748, 13.49], [4.162, 3.597, 8.622], [9.899, 3.162, 16.917], [4.358, 7.632, 11.655], [7.372, 3.883, 6.04], [3.384, 2.216, 8.223], [7.768, 0.681, 8.777], [3.17, 9.232, 7.527], [5.41, 7.195, 6.769], [3.924, 3.775, 10.211], [7.677, 5.975, 10.014], [0.529, 1.789, 19.648], [5.585, 6.609, 8.284], [2.811, 0.039, 6.634], [5.393, 3.003, 12.19], [9.612, 7.793, 7.049], [8.996, 4.578, 7.925], [4.389, 8.449, 6.837], [5.712, 3.369, 8.136], [8.392, 8.263, 15.432], [4.257, 0.071, 24.083], [5.109, 7.229, 13.02], [5.729, 0.072, 22.698], [8.542, 0.196, 20.236], [2.964, 8.829, 24.456], [8.249, 7.07, 22.504], [1.42, 2.766, 18.651], [9.44, 5.36, 19.721], [3.389, 10.406, 20.33], [8.252, 3.571, 22.505], [7.167, 8.983, 20.745], [4.257, 3.572, 24.086], [6.841, 5.324, 22.99], [1.659, 1.732, 20.826], [4.96, 6.289, 14.919], [5.724, 7.073, 22.696], [0.158, 1.821, 24.506], [0.157, 8.823, 24.509], [8.144, 3.792, 20.323], [4.852, 4.55, 16.356], [2.983, 3.444, 20.287], [7.316, 6.963, 18.854], [10.09, 7.915, 17.615], [3.004, 0.073, 22.498], [5.405, 8.82, 24.511], [1.807, 8.787, 20.813], [9.509, 3.571, 24.087], [7.132, 5.382, 20.977], [1.59, 5.326, 22.984], [9.662, 2.379, 20.238], [1.243, 4.949, 17.315], [4.153, 1.802, 20.422], [1.594, 1.824, 22.983], [0.473, 7.075, 22.693], [4.239, 6.996, 16.832], [6.844, 1.822, 22.991], [4.325, 4.072, 19.023], [2.044, 7.244, 18.686], [10.453, 8.618, 15.601], [8.505, 7.013, 20.413], [5.729, 3.573, 22.699], [2.186, 5.262, 20.829], [1.593, 8.824, 22.982], [0.478, 0.073, 22.693], [0.155, 5.323, 24.509], [5.402, 5.323, 24.512], [1.95, 2.709, 15.94], [5.593, 5.41, 17.98], [9.507, 7.072, 24.086], [8.255, 0.066, 22.506], [7.139, 4.038, 18.528], [1.898, 8.583, 16.313], [2.36, 10.2, 18.636], [0.804, 8.892, 18.931], [3.002, 3.574, 22.502], [9.512, 0.07, 24.085], [8.215, 5.324, 24.46], [8.218, 1.824, 24.461], [3.071, 7.078, 20.387], [2.962, 5.328, 24.455], [3.261, 0.5, 14.773], [9.614, 8.72, 20.191], [6.842, 8.822, 22.989], [2.997, 7.082, 22.5], [0.476, 3.574, 22.694], [2.965, 1.825, 24.455], [4.254, 7.074, 24.084], [5.405, 1.822, 24.512], [5.862, 8.467, 19.315], [7.195, 1.869, 20.786], [8.215, 8.822, 24.462], [2.217, 6.613, 16.553], [7.447, 8.416, 12.873], [4.796, 6.682, 19.399], [7.757, 0.044, 13.801], [1.149, 6.74, 12.967], [4.086, 9.791, 16.482], [9.312, 5.696, 17.264], [7.852, 0.624, 18.474], [0.358, 6.558, 15.362], [5.759, 1.927, 18.657], [1.285, 0.788, 13.723], [4.366, 8.694, 20.765], [8.489, 1.235, 16.147], [10.315, 0.12, 15.821], [2.976, 6.132, 14.678], [4.181, 2.679, 14.97], [7.849, 9.543, 11.018], [6.49, 8.924, 17.375], [5.415, 1.369, 16.452], [5.909, 4.79, 13.936], [0.546, 8.838, 13.667]]}, "structure_after_r2SCAN": {"cell_angstrom": [10.5, 10.5, 30.0], "elements": "O Si Si Si O O O Si O O O Si Si O Si O Si Si Si O Si O O Si O O O Si Si O O O O O Si O O Si O O Si O O O O Si O O Si O O O O Si O Si O O O Si Si O O Si O O O O O O O O Hf O O Hf O O O O Hf O O Hf Hf O Hf O O O Hf O Hf O O O O O Hf O Hf O O O Hf O O Hf O O Hf Hf O O Hf O O O O Hf Hf O O O O Hf O Hf O O Hf O O O Hf O O O Hf O Hf O O Hf La O O Pr La Pr O O La Pr O Pr O O La O O O O O", "tags": "11100011111001000110111001011001110001011000001100101011000001110010000121212211121221122211111221212111221211112122221122111122221211222222112111111111111111111111", "positions_angstrom": [[5.251, 10.314, 18.71], [6.664, 3.78, 12.852], [6.647, 7.068, 9.411], [1.159, 3.825, 6.277], [6.919, 7.622, 6.292], [6.469, 1.469, 6.514], [2.843, 2.679, 12.583], [8.186, 1.415, 12.988], [10.759, 0.412, 18.902], [5.983, 8.23, 14.808], [4.13, 9.315, 11.532], [8.874, 3.632, 6.602], [10.361, 4.846, 8.777], [1.818, 10.258, 10.774], [3.841, 4.795, 6.08], [1.033, 4.197, 7.863], [7.846, 0.888, 7.191], [8.272, 0.456, 10.317], [3.452, 10.306, 10.468], [4.77, 3.497, 5.681], [8.739, 5.356, 11.1], [7.023, 6.346, 16.204], [7.263, 2.573, 13.801], [8.081, 8.376, 7.176], [1.217, 0.791, 8.513], [9.94, 4.505, 10.317], [1.856, 8.238, 7.694], [7.108, 7.978, 15.948], [0.583, 10.439, 9.705], [8.982, 2.022, 6.895], [10.392, 9.069, 9.146], [7.85, 4.28, 11.913], [5.695, 7.622, 10.57], [9.345, 6.49, 12.074], [2.26, 1.358, 7.411], [3.602, 4.779, 7.68], [3.718, 9.927, 8.904], [1.112, 3.403, 16.764], [2.317, 4.683, 5.488], [7.745, 1.544, 11.421], [3.96, 2.715, 11.439], [7.567, 8.204, 8.735], [1.594, 2.268, 6.262], [10.159, 4.002, 5.65], [4.715, 6.122, 5.759], [6.066, 3.047, 6.564], [2.928, 6.993, 11.28], [4.073, 1.255, 10.74], [0.318, 7.854, 8.17], [0.245, 6.421, 8.943], [9.892, 0.748, 10.386], [8.157, 9.908, 6.635], [9.671, 1.79, 13.454], [4.162, 3.597, 8.622], [9.988, 3.232, 16.685], [4.337, 7.68, 11.521], [7.372, 3.883, 6.04], [3.384, 2.216, 8.223], [7.768, 0.681, 8.777], [3.17, 9.232, 7.527], [5.41, 7.195, 6.769], [3.914, 3.808, 10.202], [7.668, 5.989, 10.039], [0.812, 1.849, 19.346], [5.585, 6.609, 8.284], [2.811, 0.039, 6.634], [5.376, 3.045, 12.185], [9.612, 7.793, 7.049], [8.996, 4.578, 7.925], [4.389, 8.449, 6.837], [5.712, 3.369, 8.136], [8.532, 8.238, 15.234], [4.619, 0.162, 23.801], [5.067, 7.212, 12.862], [6.091, 0.163, 22.416], [8.884, 0.268, 19.967], [3.326, 8.92, 24.174], [8.612, 7.161, 22.222], [1.643, 2.814, 18.311], [9.752, 5.406, 19.424], [3.707, 10.468, 20.072], [8.615, 3.662, 22.223], [7.522, 9.048, 20.51], [4.619, 3.663, 23.804], [7.203, 5.415, 22.708], [1.937, 1.817, 20.528], [4.975, 6.328, 14.713], [6.086, 7.164, 22.414], [0.52, 1.912, 24.224], [0.52, 8.914, 24.227], [8.462, 3.893, 20.033], [4.905, 4.608, 16.141], [3.239, 3.514, 20.034], [7.675, 7.092, 18.603], [10.266, 7.904, 17.446], [3.366, 0.164, 22.216], [5.767, 8.911, 24.229], [2.15, 8.887, 20.519], [9.871, 3.662, 23.804], [7.474, 5.48, 20.697], [1.953, 5.417, 22.702], [9.947, 2.425, 19.954], [1.363, 4.987, 17.026], [4.417, 1.888, 20.198], [1.956, 1.914, 22.701], [0.835, 7.166, 22.411], [4.312, 7.063, 16.563], [7.206, 1.913, 22.709], [4.582, 4.118, 18.788], [2.273, 7.248, 18.472], [10.544, 8.705, 15.441], [8.891, 7.11, 20.12], [6.091, 3.664, 22.417], [2.505, 5.349, 20.574], [1.955, 8.915, 22.7], [0.84, 0.164, 22.411], [0.518, 5.414, 24.227], [5.764, 5.414, 24.23], [1.959, 2.742, 15.59], [5.765, 5.43, 17.716], [9.869, 7.163, 23.804], [8.617, 0.157, 22.224], [7.396, 4.139, 18.249], [1.943, 8.684, 16.296], [2.703, 10.28, 18.356], [1.119, 8.953, 18.59], [3.364, 3.665, 22.22], [9.874, 0.16, 23.803], [8.578, 5.415, 24.178], [8.58, 1.915, 24.179], [3.377, 7.165, 20.116], [3.324, 5.419, 24.173], [3.427, 0.545, 14.692], [9.98, 8.815, 19.946], [7.205, 8.913, 22.707], [3.36, 7.172, 22.218], [0.839, 3.665, 22.412], [3.328, 1.916, 24.173], [4.616, 7.165, 23.802], [5.768, 1.913, 24.23], [6.199, 8.536, 19.101], [7.512, 1.958, 20.524], [8.578, 8.912, 24.18], [2.288, 6.677, 16.351], [7.448, 8.392, 12.743], [5.08, 6.776, 19.092], [7.766, 0.045, 13.739], [1.184, 6.834, 12.826], [4.264, 9.828, 16.353], [9.403, 5.75, 17.004], [8.111, 0.631, 18.236], [0.452, 6.651, 15.151], [6.046, 1.995, 18.488], [1.345, 0.921, 13.732], [4.697, 8.752, 20.525], [8.56, 1.338, 15.942], [10.436, 0.183, 15.698], [2.993, 6.199, 14.455], [4.347, 2.659, 14.811], [7.935, 9.535, 10.954], [6.634, 8.946, 17.124], [5.674, 1.437, 16.282], [6.075, 4.894, 13.806], [0.735, 8.971, 13.559]]}, "notes_on_the_results": {"known_limit": "Where our DFT code holds a lanthanide's 4f shell in the core, it uses pslibrary's PAW files with an added f projector. That projector was set by agreement with VASP, so a repeat in VASP isn't wholly independent. "}, "run_times": ["melt and quench of 2 cells with the learned potential PET-MAD, 64 runs (164 atoms): 2,612 to 6,873 s each on 4 vCPUs (AMD EPYC, Intel Xeon).", "r²SCAN relaxation in our DFT code, 126 runs (164 atoms): 172 to 1,145 s each on 16 vCPUs (AMD EPYC, Intel Xeon).", "HSE06 single point in our DFT code, 4 runs (164 atoms): 485 to 807 s each on 16 vCPUs (AMD EPYC, Intel Xeon)."]}